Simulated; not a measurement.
{"formula": "Sr2FeRuO6", "space_group": "C2/m", "property": "lattice thermal conductivity", "of": {"temperature_K": 300}, "method": {"name": "the phonons' Boltzmann equation by relaxation times, with three-phonon and isotope scattering but none by spins, and wave-like tunnelling between branches, on forces from r²SCAN+U", "program": "The DFT code and phono3py 4.13, with our own scripts for the force constants", "known_error": "In our tests near 300 K, some in PBEsol, crystals that were too anharmonic for this method or had imaginary modes came out at 0.3 to 4 times the measured value."}, "notes": ["Fe and Ru are ordered here on sites with like surroundings, over which a real sample may mix them at random. The conductivity is the ordered model's. Scattering by disorder is left out, so the disordered alloy's may be several times lower, above all where it mixes unlike masses.", "An element's sites are numbered in the order in which the structure lists them.", "Wavevectors q are in the reciprocal axes of the conventional cell.", "The remaining notes are on the crystal's structure and ground state.", "r²SCAN+U can choose the wrong magnetic order, or give one to a crystal that really has none."], "caution": "Some of these results are doubtful; see the notes after them.", "values": {"conductivity_W_per_m_K": null}, "structure": {"cell": {"a": 9.604, "b": 5.537, "c": 5.577, "beta": 125.46}, "sites": [["Sr", "4i", 0.2498, 0, 0.7485], ["Fe", "2a", 0, 0, 0], ["Ru", "2d", 0, 0.5, 0.5], ["O", "4i", 0.2532, 0, 0.2094], ["O", "8j", 0.0226, 0.2526, 0.2765]], "relaxed_in": "r²SCAN+U (U = 2.5 eV on Fe)", "starting_structure": "a calculated one from the Alexandria database"}, "ground_state": {"method": "r²SCAN+U", "program": "dft", "energy_above_hull_meV_per_atom": 0, "magnetic_order": "antiferromagnetic"}, "notes_on_the_results": {"notes": ["The conductivity isn't settled, since the fitted force constants give imaginary phonons, among them one of 33i cm⁻¹ at the zone-boundary point q = (1, 0, 0) (in the Brillouin zone of C2/m), with 68% of its kinetic energy on O (67% on O2) and 32% on Sr, so the crystal may be unstable at 0 K in this method, though the error from the fit or the k-points can be as large in a soft mode.", "With the imaginary modes simply left out, phono3py gives 3.5 W/(m K) at 300 K, as a mean over directions, with principal values from 3.0 to 3.9. That is by relaxation times and tunnelling, and without four-phonon scattering. It may be far off, and counts as no value. In our test in DFT, five real crystals with modes of up to 110i cm⁻¹ came out at 0.3 to 1.9 times their measured conductivities.", "The forces are those of the antiferromagnetic state that was calculated, at 0 K. Its spins then have less symmetry than the crystal, so the fit averages the force constants over their domains, and misses the harmonic forces by 2.6%. Heat that the spins carry is left out, and so is their scattering of phonons. That scattering would lower the lattice's part, above all where the spins are disordered. In our test at 300 K, MnF₂, MnO and MnTe, and NiO and Fe₂O₃ with a U, came out at 0.7 to 1.4 times their measured conductivities, but Cr₂O₃ at 3.4 times.", "In its harmonic spectrum, by frozen waves, a mode at Γ or on the zone's boundary is too soft, beside the calculation's noise, to be sure of its frequency or that it's real.", "The remaining notes are on the crystal's structure and ground state.", "In its magnetic order, a distortion strains the crystal by up to 0.2% and shifts atoms by up to 0.06 Å, which is averaged out in the structure that is given.", "The crystal has moments on Ru, which has no U, and in our tests on such compounds the gap in r²SCAN+U was typically a third of HSE06's.", "The ground state leaves out spin–orbit coupling, which is strong on Ru, and can change or remove the moments, and with them the order and any gap."]}, "run_times": {"this_property": ["Drawing of randomly displaced supercells: 3 s on 4 vCPUs (AMD EPYC).", "r²SCAN+U single point, 74 runs (spin-polarised): from 17 s (60 atoms, 2×2×2 k-mesh) to 1.9 min (100 atoms, 18 k-points) on 16 vCPUs (AMD EPYC), summing to 48 min.", "PBEsol+U single point (20 atoms, 32 k-points, spin-polarised): 33 s on 4 vCPUs (AMD EPYC).", "PBEsol+U relaxation, 2 runs (20 atoms, spin-polarised): 33 s (32 k-points, 11 steps) and 36 s (168 k-points, 2 steps) on 16 vCPUs (AMD EPYC).", "PBEsol+U single point with band energies, 2 runs (20 atoms, 168 k-points, spin-polarised): 39 s (bands at 29 k-points) and 71 s (bands at 132 k-points) on 16 vCPUs (AMD EPYC).", "PBEsol+U DFPT permittivity and Born charges with their ground state (20 atoms, 108 k-points, further k-points of its own for the field's response, spin-polarised): 5.3 min on 16 vCPUs (AMD EPYC).", "phono3py, harmonic phonons, after a fit of force constants to given forces (10 atoms, 810 q-points): 55 s on 16 vCPUs (AMD EPYC).", "phono3py, phonon Boltzmann transport by relaxation times with three-phonon scattering, after a fit of force constants to given forces (10 atoms, 810 q-points): 3.0 min on 16 vCPUs (AMD EPYC).", "Together these used 16 vCPU-hours."]}}